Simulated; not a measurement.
{"formula": "Fe3Co", "space_group": "R-3m", "property": "magnetocrystalline anisotropy and orbital moments", "method": {"name": "r²SCAN with spin–orbit coupling, in the projected form, by second variation, summed by tetrahedra, without the spins' canting", "program": "dft", "known_error": "On 20 ferromagnetic metals in our tests, given their measured structures and orders, it had the measured easy direction for 16 and the anisotropy constant within a factor of two for 10, but another order can reverse its sign. r²SCAN has no unique form for spins that can tilt. On 60 random magnets with small cells, in the DFT code but with smearing, older PAW data and coarser k-meshes, the spin–orbit part in its multicollinear form, which we trust less, differed from the projected form's by a median of 21%, and had the other sign for 6."}, "notes": ["The anisotropy is for 0 K, and includes the dipolar energy. We haven't tested the orbital moments against measurements.", "The remaining notes are on the crystal's structure and ground state.", "r²SCAN puts the magnetic metals Cr, Fe and Co too low in energy beside many of their compounds, so one that has been made can seem unstable, most of all where that element is among its competing phases.", "r²SCAN can give a metal moments that are too large, or that the real one lacks, and can choose the wrong order."], "caution": "The crystal's structure or ground state is in some doubt; see the notes after the results.", "structure": {"cell": {"a": 8.02, "c": 2.472}, "sites": [["Fe", "9d", 0.5, 0, 0.5], ["Co", "3b", 0, 0, 0.5]], "relaxed_in": "r²SCAN", "starting_structure": "a calculated one from the Alexandria database"}, "values": {"anisotropy_constant_MJ_per_m3": -0.1, "anisotropy_energy_meV_per_magnetic_atom": -0.0073, "easy_plane_at_right_angles_to": "c", "direction_is_clear_of_the_k_point_error": true, "field_that_turns_it_out_of_the_plane_T": 0.1, "spin_magnetisation_T": 2.48, "orbital_moments_μB": {"spins along c": {"Fe": 0.049, "Co": 0.071}, "spins along a": {"Fe": 0.05, "Co": 0.076}}}, "measured": ["Measured on Fe3Co (phase not stated): saturation magnetisation 2.504 T (298 K)."], "ground_state": {"method": "r²SCAN", "program": "dft", "energy_above_hull_meV_per_atom": 29, "magnetic_order": "ferromagnetic"}, "notes_on_the_results": {"notes": ["Spin–orbit coupling is added to the collinear state by second variation. In r²SCAN the spin moments within atomic spheres are Fe 2.78, Co 1.99 μB. The magnetic atoms are taken to be those of Fe and Co.", "The spins lie in the plane at right angles to c. Along c they cost 0.0073 meV per magnetic atom more, so K = −0.103 MJ/m³, to within about 0.013 from the k-points and how they are summed.", "In meV per magnetic atom, the energy along a less that along c is made of −0.0081 from spin–orbit coupling in second variation with smearing, −0.0002 from removing the smearing and +0.0009 from the dipolar fields between the atoms (without a sample's shape). Half the change in each element's spin–orbit energy is Fe −0.0088, Co +0.0007. That splits what two elements cause together equally between them, and would add up to the first part if second order were exact.", "Orbital moments are means over a site's atoms, projected on orthogonalised (Löwdin) atomic orbitals, in second variation, and positive where parallel to the atom's spin.", "As a magnet it has no easy axis, and so no magnetic hardness.", "The dipolar part is summed over the spin density of the run without spin–orbit coupling. It leaves out each atom's field on itself, taking an atom to be all the points that lie nearest to it.", "In its projected form, r²SCAN sees the spin density only along the direction that is being tested, so a tilt of the spins away from that direction has no exchange field. Symmetry lets the spins cant when they lie along some of these directions. The projected form leaves out the energy of that canting, which can exceed the whole anisotropy, and reverse its sign.", "The finest k-mesh has 8,192 points. The directions' energies are summed on it by tetrahedra, which have no smearing but converge more slowly with the k-mesh. The density, the spin and orbital moments and the elements' shares have a Gaussian smearing of 0.1 eV. The PAW data and the cutoff, of 561 eV, are the defaults of the DFT code.", "The remaining notes are on the crystal's structure and ground state.", "Another structure of this formula, one from the Materials Project in space group P4/mmm, lies 23 meV per atom below the crystal."]}, "run_times": {"this_property": ["r²SCAN single point (4 atoms, 1,024 k-points, spin-polarised): 15 s on 4 vCPUs (Intel Xeon).", "NumPy and SciPy, dipolar sum over the spin density: 1 s on 4 vCPUs (Intel Xeon).", "r²SCAN single point with force-theorem magnetic anisotropy, continued from the converged state (4 atoms, 1,024 k-points, 8,192-point k-mesh for the non-self-consistent bands, spin-polarised): 2.4 min on 4 vCPUs (Intel Xeon).", "Together these used 10 vCPU-minutes."]}}